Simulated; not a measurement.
{"material": "amorphous SiO₂/largely crystalline HfO₂ with an oxide layer of 75% Nb and 25% Sr", "family": "dipole layers between amorphous silica and largely crystalline hafnia", "design": {"dopant": "Sr", "codopant": "Nb", "share": 75}, "added_cations_1e14_per_cm2": {"Nb": 5.44, "Sr": 1.81}, "method": "Learned potentials made this structure. NEP89 quenched the two films, and PET-MAD relaxed them, and then, with every mass set to 25 u, melted the middle of the stack at 5000 K, held it at 3200 K for 4.5 ps, cooled it to 1400 K in 9 ps and then to 100 K, and relaxed it. r²SCAN at 500 eV (PAW, Γ point, dipole correction) then relaxed it for up to 12 steps, towards 0.12 eV/Å. Atoms tagged 0 stayed where the potentials put them, and those tagged 2 moved as one body. The undoped stacks' and crystalline oxides' values were calculated beforehand in the DFT code, with the same PAW files. A threshold shift is the vacuum step of a blank, which is the same stack with a layer of HfO₂, less this stack's.", "check_against_measurements": "This method missed its check: for six elements, differences between mean shifts were 0.32 V off, where 0.25 was allowed and predicting no change gives 0.44. That supports a large change's direction, and not its size. The other quantities are unchecked. No measured shift was compared for Nb. Measured with Sr alone, in other stacks: the most negative of five caps of unknown dose (Kirsch et al., Applied Physics Letters, 2008), whose shifts were 0.25 to 0.6 V in size (Sivasubramani et al., VLSI Symposium 2007).", "limits": "There is no silicon channel, gate metal or fixed charge, and the layer was put at the interface by hand. The potentials have no explicit long-range electrostatics. PET-MAD's energies favour large dipoles more than r²SCAN's do, so it probably exaggerates differences between layers. The slab's free faces can set its gap. The melt's height is fixed by an assumed volume for each oxide, which the added thickness mostly repeats.", "note": "This is one small glass. Its step scatters from glass to glass by 0.6 to 1.2 V, depending on the layer, so only the mean of many is a prediction. A state's shares are as the DFT code divides it among the atoms, and another division would give other shares.", "zero_of_the_shifts": "The blank only adds HfO₂ to HfO₂, which should shift nothing, yet its vacuum step lies 0.26 ± 0.05 V from that of the stack with no layer, for an unknown cause. So the zero of these shifts is unsure by about that much, and those from the blank were mostly more negative than the measured ones.", "threshold_shift_of_all_cells_V": {"mean": -0.516, "standard_error": 0.071, "cells": 128, "mean_from_the_stack_with_no_layer": -0.252}, "r2SCAN": {"vacuum_step_hafnia_less_silica_eV": -0.647, "slab_gap_eV": 2.779, "highest_filled_state_shares": {"Si": 0.0, "O": 0.94, "Hf": 0.05, "Nb": 0.0, "Sr": 0.0}, "lowest_empty_state_shares": {"Si": 0.01, "O": 0.33, "Hf": 0.01, "Nb": 0.64, "Sr": 0.0}, "threshold_shift_V": -0.98, "largest_force_left_eV_per_angstrom": 0.584, "dopants": {"Nb": {"effective_coordination_number": 4.71, "oxygen_bond_angstrom": 1.92, "share_of_its_oxygens_on_Si": 0.16, "share_of_its_oxygens_on_Hf": 0.68}, "Sr": {"effective_coordination_number": 5.86, "oxygen_bond_angstrom": 2.574, "share_of_its_oxygens_on_Si": 0.2, "share_of_its_oxygens_on_Hf": 0.6}}, "Si_O_Si_bridges": 45, "oxygens_on_one_Si": 6, "O_O_bonds": 0}, "structure_from_the_learned_potentials": {"cell_angstrom": [10.5, 10.5, 30.0], "elements": "Si Si O O Si O O Si O Si Si Si O O O O Si Si O O O O Si O O O O O Si O Si O O O O O Si O Si O Si O O O O O O O O O Si O Si Si Si Si O Si O O O O O Si Si O O O O O O Si O O O O O O Hf O O O O O Hf O O Hf O Hf O O Hf O O O Hf Hf O Hf Hf O O Hf O O O O Hf Hf O Hf Hf Hf O O O O Hf O O O O O O O Hf O Hf Hf O O Hf O O O O Hf Hf Hf O Hf O O Nb Nb Nb O O O O Sr O O O Nb O O O Nb O O O O O Nb Sr O O", "tags": "1001111011100101110100101010010110101001110001111110100011100001001110101122122121122222211111211212222112122221212111122211111121222121212111221111111111111111111111111", "positions_angstrom": [[6.598, 4.374, 12.73], [10.06, 7.42, 6.492], [2.42, 7.739, 7.631], [3.678, 7.94, 9.887], [5.577, 9.066, 12.036], [0.599, 3.462, 9.652], [5.735, 6.138, 9.515], [6.4, 3.985, 7.039], [5.409, 9.866, 10.623], [2.092, 1.889, 12.063], [8.064, 1.911, 12.086], [7.18, 6.887, 6.186], [9.618, 8.591, 7.544], [1.337, 9.981, 18.064], [2.889, 2.609, 8.555], [0.706, 9.611, 10.08], [10.342, 3.393, 11.076], [7.143, 5.235, 9.635], [6.654, 5.325, 6.096], [10.108, 4.875, 11.681], [2.307, 5.9, 5.835], [6.117, 7.909, 5.455], [3.917, 4.306, 11.57], [0.992, 3.598, 7.029], [4.413, 3.838, 10.11], [8.722, 7.001, 5.626], [8.644, 6.978, 12.456], [6.251, 1.048, 8.603], [8.091, 9.01, 7.909], [4.958, 4.295, 12.794], [3.432, 8.661, 8.481], [2.315, 1.056, 10.692], [0.547, 2.373, 12.138], [0.709, 1.144, 8.476], [6.951, 4.613, 11.14], [4.889, 4.062, 7.608], [9.456, 6.283, 11.205], [2.571, 5.163, 8.309], [4.986, 8.916, 6.08], [8.939, 1.147, 13.243], [1.649, 0.24, 9.453], [4.452, 9.44, 13.14], [0.806, 8.001, 5.588], [0.138, 6.085, 7.253], [6.625, 2.439, 6.458], [2.751, 3.359, 12.061], [7.2, 0.979, 11.13], [6.941, 5.384, 13.895], [8.902, 2.708, 10.957], [8.516, 6.1, 9.881], [0.493, 8.75, 11.413], [2.778, 10.134, 8.474], [8.472, 8.534, 12.981], [1.266, 2.675, 8.364], [3.678, 4.028, 8.675], [6.469, 0.862, 6.978], [3.549, 5.851, 11.277], [4.634, 6.819, 10.534], [7.142, 2.868, 12.988], [7.447, 4.266, 8.238], [7.717, 10.283, 6.922], [4.834, 8.659, 7.687], [3.55, 8.438, 5.394], [6.655, 0.134, 9.894], [1.484, 5.181, 7.083], [7.299, 7.582, 7.672], [0.849, 4.251, 17.738], [7.761, 9.525, 9.412], [9.702, 9.289, 12.229], [5.354, 0.035, 6.053], [0.212, 7.25, 10.894], [2.321, 7.546, 6.016], [3.507, 10.322, 15.745], [3.237, 4.423, 16.082], [3.682, 4.335, 24.555], [6.127, 7.829, 24.603], [5.442, 2.638, 16.408], [6.447, 6.077, 22.791], [7.564, 0.829, 23.07], [9.363, 8.212, 17.056], [3.726, 6.074, 22.594], [8.793, 0.642, 16.199], [2.742, 7.759, 20.921], [8.981, 9.577, 22.594], [7.564, 4.328, 23.077], [8.935, 7.829, 24.551], [3.681, 0.83, 24.546], [2.316, 7.826, 23.072], [6.122, 0.824, 24.596], [1.174, 5.505, 19.339], [5.064, 7.515, 19.752], [7.982, 2.501, 18.488], [7.43, 9.666, 20.217], [8.213, 3.37, 15.816], [8.929, 0.831, 24.547], [0.573, 2.397, 15.279], [4.168, 3.773, 17.934], [10.229, 6.077, 24.18], [10.36, 7.024, 19.918], [2.316, 4.328, 23.077], [4.98, 9.575, 24.174], [6.446, 2.579, 22.788], [1.201, 9.578, 22.792], [4.64, 2.18, 20.595], [9.199, 9.836, 19.439], [6.126, 4.324, 24.606], [6.766, 7.409, 16.237], [8.974, 2.582, 22.594], [4.978, 6.076, 24.182], [2.312, 0.829, 23.075], [3.725, 2.585, 22.596], [8.639, 6.001, 20.459], [7.567, 7.827, 23.076], [1.811, 1.272, 19.036], [1.196, 6.076, 22.785], [3.197, 5.409, 18.738], [10.016, 4.502, 20.02], [7.721, 4.265, 20.999], [8.929, 2.666, 20.338], [8.933, 4.335, 24.552], [3.728, 9.575, 22.59], [1.195, 2.578, 22.785], [2.726, 0.547, 20.734], [5.442, 0.099, 20.593], [2.226, 4.86, 20.955], [2.92, 2.024, 17.24], [10.442, 8.585, 18.609], [7.678, 7.826, 20.993], [10.228, 9.576, 24.181], [3.992, 5.857, 20.544], [0.877, 7.825, 24.602], [0.872, 0.829, 24.604], [4.978, 2.577, 24.181], [5.187, 1.931, 18.667], [0.876, 4.325, 24.602], [0.147, 1.864, 19.718], [3.685, 7.828, 24.545], [3.907, 9.344, 20.395], [10.226, 2.578, 24.179], [2.732, 8.595, 17.001], [7.799, 1.051, 20.967], [7.744, 9.164, 16.454], [6.452, 9.576, 22.783], [8.975, 6.079, 22.594], [4.505, 0.854, 17.013], [6.054, 7.004, 18.052], [7.354, 2.185, 16.796], [0.579, 5.293, 15.101], [7.66, 6.268, 18.739], [1.519, 7.306, 17.95], [3.041, 2.793, 19.576], [8.715, 5.952, 15.395], [5.047, 4.148, 20.36], [8.536, 8.639, 14.576], [5.561, 5.226, 17.527], [2.694, 9.622, 13.901], [2.577, 8.097, 15.01], [3.874, 10.014, 18.353], [6.324, 0.3, 16.468], [1.403, 4.024, 16.007], [5.455, 7.475, 11.761], [2.541, 1.015, 13.317], [7.071, 9.238, 12.592], [4.361, 7.591, 17.099], [6.865, 8.954, 18.355], [10.028, 0.96, 14.785], [4.809, 6.068, 15.061], [0.739, 10.136, 14.699], [1.784, 8.894, 12.392]]}, "structure_after_r2SCAN": {"cell_angstrom": [10.5, 10.5, 30.0], "elements": "Si Si O O Si O O Si O Si Si Si O O O O Si Si O O O O Si O O O O O Si O Si O O O O O Si O Si O Si O O O O O O O O O Si O Si Si Si Si O Si O O O O O Si Si O O O O O O Si O O O O O O Hf O O O O O Hf O O Hf O Hf O O Hf O O O Hf Hf O Hf Hf O O Hf O O O O Hf Hf O Hf Hf Hf O O O O Hf O O O O O O O Hf O Hf Hf O O Hf O O O O Hf Hf Hf O Hf O O Nb Nb Nb O O O O Sr O O O Nb O O O Nb O O O O O Nb Sr O O", "tags": "1001111011100101110100101010010110101001110001111110100011100001001110101122122121122222211111211212222112122221212111122211111121222121212111221111111111111111111111111", "positions_angstrom": [[6.75, 4.279, 12.664], [10.06, 7.42, 6.492], [2.42, 7.739, 7.631], [3.646, 7.87, 9.864], [5.605, 8.986, 11.963], [0.623, 3.484, 9.642], [5.686, 6.068, 9.52], [6.4, 3.985, 7.039], [5.447, 9.743, 10.52], [2.088, 1.804, 12.084], [8.146, 1.783, 12.047], [7.18, 6.887, 6.186], [9.618, 8.591, 7.544], [1.508, 9.584, 17.827], [2.889, 2.609, 8.555], [0.695, 9.504, 9.93], [10.341, 3.356, 11.049], [7.118, 5.214, 9.618], [6.654, 5.325, 6.096], [9.943, 4.804, 11.628], [2.307, 5.9, 5.835], [6.117, 7.909, 5.455], [3.993, 4.194, 11.571], [0.992, 3.598, 7.029], [4.436, 3.785, 10.083], [8.722, 7.001, 5.626], [8.714, 6.979, 12.489], [6.251, 1.048, 8.603], [8.091, 9.01, 7.909], [5.109, 4.253, 12.725], [3.432, 8.661, 8.481], [2.219, 0.998, 10.687], [0.64, 2.506, 12.165], [0.709, 1.144, 8.476], [7.03, 4.47, 11.057], [4.889, 4.062, 7.608], [9.394, 6.255, 11.184], [2.571, 5.163, 8.309], [4.986, 8.916, 6.08], [9.046, 0.992, 13.144], [1.613, 0.202, 9.424], [4.462, 9.451, 12.985], [0.806, 8.001, 5.588], [0.138, 6.085, 7.253], [6.625, 2.439, 6.458], [2.981, 3.13, 12.143], [7.125, 0.943, 11.154], [7.124, 5.306, 13.797], [9.013, 2.487, 10.878], [8.413, 6.172, 9.884], [0.501, 8.624, 11.249], [2.778, 10.134, 8.474], [8.548, 8.55, 12.943], [1.266, 2.675, 8.364], [3.678, 4.028, 8.675], [6.469, 0.862, 6.978], [3.528, 5.729, 11.291], [4.576, 6.742, 10.536], [7.317, 2.802, 12.966], [7.447, 4.266, 8.238], [7.717, 10.283, 6.922], [4.834, 8.659, 7.687], [3.55, 8.438, 5.394], [6.664, 0.11, 9.878], [1.484, 5.181, 7.083], [7.299, 7.582, 7.672], [1.098, 3.945, 17.486], [7.817, 9.549, 9.404], [9.746, 9.235, 12.069], [5.354, 0.035, 6.053], [0.175, 7.131, 10.756], [2.321, 7.546, 6.016], [3.623, 10.016, 15.49], [3.36, 4.077, 15.749], [4.014, 3.938, 24.256], [6.46, 7.432, 24.304], [5.431, 2.196, 15.968], [6.779, 5.68, 22.492], [7.896, 0.432, 22.772], [9.677, 7.685, 16.697], [4.058, 5.677, 22.295], [8.94, 0.426, 16.199], [3.015, 7.392, 20.608], [9.313, 9.18, 22.295], [7.897, 3.931, 22.778], [9.267, 7.433, 24.252], [4.013, 0.433, 24.247], [2.648, 7.429, 22.773], [6.454, 0.428, 24.296], [1.45, 5.163, 19.097], [5.332, 7.106, 19.51], [8.358, 2.16, 18.346], [7.622, 9.298, 19.956], [8.093, 3.12, 15.772], [9.261, 0.434, 24.248], [0.568, 1.935, 15.181], [4.341, 3.478, 17.506], [10.561, 5.68, 23.881], [10.599, 6.671, 19.653], [2.648, 3.932, 22.778], [5.313, 9.178, 23.875], [6.778, 2.182, 22.489], [1.533, 9.181, 22.494], [5.107, 1.943, 20.276], [9.109, 9.384, 18.604], [6.458, 3.927, 24.307], [7.035, 7.236, 16.077], [9.307, 2.186, 22.295], [5.31, 5.679, 23.883], [2.644, 0.432, 22.776], [4.058, 2.188, 22.297], [8.884, 5.605, 20.149], [7.899, 7.43, 22.777], [2.151, 0.843, 18.762], [1.529, 5.68, 22.486], [3.463, 5.042, 18.458], [10.316, 4.145, 19.75], [8.034, 3.868, 20.718], [9.321, 2.296, 20.097], [9.265, 3.938, 24.253], [4.061, 9.178, 22.291], [1.528, 2.181, 22.486], [2.912, 0.093, 20.503], [5.73, -0.208, 20.259], [2.516, 4.452, 20.658], [3.042, 1.707, 16.996], [10.672, 8.143, 18.287], [7.985, 7.454, 20.684], [10.56, 9.18, 23.882], [4.279, 5.487, 20.277], [1.21, 7.428, 24.303], [1.204, 0.432, 24.305], [5.31, 2.181, 23.882], [5.698, 1.875, 18.257], [1.208, 3.928, 24.303], [0.488, 1.43, 19.457], [4.017, 7.431, 24.246], [4.149, 9.011, 20.132], [10.559, 2.181, 23.88], [2.922, 8.276, 16.748], [8.188, 0.603, 20.669], [8.099, 8.942, 16.608], [6.784, 9.179, 22.484], [9.307, 5.682, 22.295], [4.67, 0.553, 16.625], [6.258, 6.656, 17.775], [7.423, 1.862, 16.789], [0.648, 4.782, 14.832], [7.896, 5.874, 18.411], [1.757, 6.931, 17.664], [3.479, 2.356, 19.312], [8.823, 5.521, 15.487], [5.424, 3.883, 20.213], [8.728, 8.954, 14.49], [5.759, 4.879, 17.109], [2.672, 9.381, 13.723], [2.777, 7.787, 14.756], [4.017, 9.806, 18.12], [6.508, -0.044, 16.393], [1.528, 3.572, 15.744], [5.415, 7.385, 11.756], [2.405, 0.82, 13.284], [7.097, 9.12, 12.538], [4.542, 7.278, 16.878], [6.84, 8.583, 18.196], [10.039, 0.488, 14.669], [4.919, 5.921, 14.806], [0.877, 9.715, 14.637], [1.823, 8.688, 12.179]]}, "run_times": ["melt and quench of 2 cells with the learned potential PET-MAD, 64 runs (169 atoms): 2,205 to 4,944 s each on 4 vCPUs (AMD EPYC, Intel Xeon).", "r²SCAN relaxation, 128 runs (169 atoms): 111 to 1,099 s each on 16 vCPUs (AMD EPYC, Intel Xeon).", "HSE06 single point, 4 runs (169 atoms): 455 to 618 s each on 16 vCPUs (AMD EPYC)."]}